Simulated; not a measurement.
{"formula": "InSb", "space_group": "F-43m", "property": "point defect", "of": {"defect": "interstitial Cr"}, "method": {"name": "HSE06 supercell at one k-point, with the atoms relaxed from where r²SCAN+rVV10 left them after a search in PBEsol, and corrected for its size, with r²SCAN+rVV10's changes of energy in a larger supercell of 128 atoms", "program": "VASP 6.6.1, with our DFT code for the band gap and the permittivities, and pydefect 0.10.1 for the correction", "known_error": "Twelve levels of V to Ni in five semiconductors, none an oxide or halide, lay 0.2 eV too near the valence band on average and up to 0.75; those tests had no larger supercell and no relaxation in the hybrid. This method failed a later check on impurities in Ge, which was that check's only host with a gap under 1 eV. It missed 9 of 19 measured levels, and we allowed at most a fifth. With each missed one put at a band edge, it was off by 31% of the gap on average, and a guess of mid-gap by 24%. That leaves out 11 more, which it hadn't settled or hadn't been run for."}, "notes": ["Charges from +4 to −2 were calculated, in a supercell of 54 atoms whose images lie 13.8 Å apart. There, at one mean-value k-point, away from Γ, VASP relaxed 40 defect structures with PBEsol, and then, with r²SCAN+rVV10, the best at each charge that the defect held. A relaxation stops, often at its first step in the second functional, once it is predicted to gain under 4 meV more in the first or 8 meV in the second, and that gain is counted. One that runs out of steps may have up to 50 meV left. The size correction (after Kumagai and Oba) uses a static permittivity of 16.0, from our DFT code's perturbation theory with r²SCAN. That functional gives this crystal a direct gap of only 0.12 eV, so the permittivity is a rough one, from a coarse k-mesh that avoids the points of high symmetry.", "Where Cr has a partly filled d or f shell, its levels are less sure, since its starting structures and spins come from semilocal functionals, and a hybrid too can misplace such a shell.", "Only its likeliest places were calculated, so a lower one may have been missed. Only the nearest neighbours are listed, so longer bonds may be left out.", "The remaining notes are on the crystal's structure and ground state.", "With spin–orbit coupling a gap in r²SCAN+rVV10 is usually too narrow, so it needn't be nearer the real one than the gap without."], "caution": "Some of these results are doubtful; see the notes after them.", "structure": {"cell": {"a": 6.521}, "sites": [["In", "4a", 0, 0, 0], ["Sb", "4c", 0.25, 0.25, 0.25]], "relaxed_in": "r²SCAN+rVV10", "starting_structure": "a measured one from the Crystallography Open Database"}, "values": {"host_band_gap_eV": 0.36, "stable_charges": [1, 0], "further_charges_may_be_stable": true, "transition_levels": [{"charges": "+1/0", "above_valence_band_eV": null, "below_conduction_band_eV": null}]}, "ground_state": {"method": "r²SCAN+rVV10", "program": "our DFT code", "energy_above_hull_meV_per_atom": 0, "magnetic_order": "none"}, "notes_on_the_results": {"notes": ["VASP then relaxed the perfect cell and ten of the defect's structures in HSE06, on the same lattice but without dispersion forces. The perfect cell's atoms hardly moved. The valence-band top is the perfect cell's highest level, moved by r²SCAN's step from its k-point to the true top, and the gap of 0.4 eV is HSE06's by our DFT code. Spin–orbit coupling is left out, and may narrow that gap by up to a few tenths of an eV.", "With r²SCAN+rVV10, VASP also relaxed the states that are stable or nearly so in a larger supercell, of 128 atoms whose images lie 18.4 Å apart, and corrected them likewise. That changed their energies by +0.01 eV at +2 and −0.01 eV at +1. HSE06 wasn't run in that cell, and its energies at those charges are given the same changes.", "As the Fermi level rises through the gap, the defect's charge goes from +1 to 0. (+1/0) isn't settled: at a charge of 0, a further electron may well be held like the one before it, but this method can't show by how much. It isn't known whether the defect can turn negative.", "Counting from the valence-band top, the study from r²SCAN+rVV10's energies, in the same gap, has (+1/0) not settled.", "At a charge of +1, with five unpaired electrons and 97% of the atoms' spin on one Cr, it has 4 Sb at 2.85 to 2.89 Å and 6 In at 3.26 to 3.36 Å.", "In HSE06 some of the charge is in a band at a charge of +4 and +3, so those are left out.", "The defect's own relaxation in HSE06 gained 0.02 eV at +2, 0.01 eV at +1, 0.01 eV at 0, 0.17 eV at −1 and 0.02 eV at −2.", "These further numbers aren't settled. By HSE06's own states, at +4, +3, +2, +1, 0, −1 and −2, (+1/0) lies 1.25 eV inside the conduction band. The energy of so spread an electron depends on the cell. At its one k-point, the perfect crystal's lowest empty level lies 1.28 eV above the conduction-band bottom, and the electron gains up to 0.07 eV by exchange with itself.", "The functionals r²SCAN+rVV10, HSE06 and DD-RSH-CAM agree that this defect can turn positive (a donor level), and that it is stable at a charge of +1 and 0. A level counts here however deep it is, and needn't dope the crystal. Further charges may be stable in each. No level has a value in two of them. These results aren't independent: each hybrid starts from r²SCAN+rVV10's structures and spins and tries no other charge, and r²SCAN+rVV10 takes HSE06's band edges.", "The remaining notes are on the crystal's structure and ground state.", "In r²SCAN+rVV10, a gap as narrow as this crystal's is often half the real one, or less."]}, "run_times": {"this_property": ["Our DFT code, r²SCAN single point, 2 runs (2 atoms): 3 s (8×8×8 k-mesh) and 7 s (5×5×5 k-mesh) on 4 vCPUs (Intel Xeon).", "Our DFT code, r²SCAN single point with band energies, 4 runs (2 atoms, 7×7×7 k-mesh): from 4 s (bands at 4 k-points) to 12 s (bands at 2 k-points) on 4 vCPUs (Intel Xeon), summing to 30 s.", "Our DFT code, HSE06 single point (2 atoms, 6×6×6 k-mesh): 5 s on 16 vCPUs (Intel Xeon).", "Our DFT code, HSE06 single point with band energies, 3 runs (2 atoms, 6×6×6 k-mesh, bands at 2 k-points): 9 to 46 s each on 16 vCPUs (Intel Xeon), summing to 65 s.", "Our DFT code, r²SCAN DFPT permittivity and Born charges with their ground state (2 atoms, 5×5×5 k-mesh): 37 s on 4 vCPUs (Intel Xeon).", "Our DFT code, r²SCAN DFPT Γ-point phonons with their ground state (2 atoms, 5×5×5 k-mesh): 40 s on 4 vCPUs (Intel Xeon).", "pydefect, finite-size charge corrections, 54 runs: 1 to 4 s each on 4 vCPUs, summing to 2.2 min.", "Its runs, timed or not, include those on the perfect crystal, and the semilocal search for the defect's structures."]}}